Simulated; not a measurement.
{"formula": "K3Lu(PO4)2", "space_group": "P2_1/m", "property": "Bader charges", "method": {"name": "r²SCAN, with Bader's analysis of the density", "program": "our DFT code", "known_error": "In our tests on over 100 crystals, our DFT code's and VASP's mean charges of an element differed by 0.01 e in the median, and by about 0.3 e at most, in perchlorates, where our DFT code's match a calculation with all the electrons."}, "notes": ["A Bader charge is not an oxidation state: in a salt it's usually smaller, and in an alloy it also counts how the atoms share the space.", "Our own script averages the atoms' charges, and gives any maximum of the density on a bond between two like atoms of a non-metal or metalloid to those atoms.", "The remaining notes are on the crystal's structure and ground state.", "The gap in r²SCAN is typically 20 to 30% too narrow, by our tests."], "values": {"mean_charges_e": {"K": 0.87, "Lu": 2.3, "P": 3.86, "O": -1.58}, "mean_basin_volumes_Å3": {"K": 18.5, "Lu": 11.9, "P": 2.8, "O": 16.1}}, "structure": {"cell": {"a": 7.679, "b": 5.605, "c": 9.391, "beta": 92.07}, "sites": [["K", "2e", 0.0012, 0.25, 0.2048], ["K", "2e", 0.2801, 0.25, 0.9223], ["K", "2e", 0.8128, 0.25, 0.5775], ["Lu", "2e", 0.5246, 0.25, 0.2657], ["P", "2e", 0.2825, 0.25, 0.571], ["P", "2e", 0.7275, 0.25, 0.9021], ["O", "2e", 0.1232, 0.25, 0.4705], ["O", "2e", 0.4482, 0.25, 0.4835], ["O", "2e", 0.6645, 0.25, 0.0571], ["O", "2e", 0.9257, 0.25, 0.8994], ["O", "4f", 0.2828, 0.0262, 0.6693], ["O", "4f", 0.3454, 0.5241, 0.1749]], "relaxed_in": "r²SCAN", "starting_structure": "a calculated one from the Materials Project"}, "ground_state": {"method": "r²SCAN", "program": "our DFT code", "energy_above_hull_meV_per_atom": 0, "magnetic_order": "none"}, "run_times": {"this_property": ["Our DFT code, r²SCAN single point with Bader charges (28 atoms, 96 k-points): 28 s on 16 vCPUs (AMD EPYC)."]}}